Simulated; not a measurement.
{"property": "formation energy and charge levels of a defect in a 2D semiconductor or insulator", "host": "monolayer SnS₂ (1T)", "formula": "SnS2", "defect": "an adatom of Ca", "symbol": "Ca_ad", "series": ["Adatoms on monolayer SnS₂, with what is put in changing", "Monolayers with Ca as an adatom, with the host changing"], "method": "Plane-wave PAW DFT in our DFT code, on a free-standing monolayer that repeats only in its plane, with no symmetry and no vibrations. r²SCAN+rVV10 made 80 rough relaxations in a cell of 36 sites at one k-point, from different sites, remade bonds, random moves and net spins, and from the lowest neutral shapes among 120 relaxations in a learned potential. The search had no starts from the learned potential PET-MAD. In 3,051 other cases its starts gave a neutral form over 0.1 eV (4% of a typical gap) below the other first starts' in 1.0%, and such a form of another defect in 2.4%. That test covered only neutral states. r²SCAN+rVV10 relaxed the lowest few at each charge in the main cell of 108 sites at Γ, and HSE06, which has no dispersion here, relaxed the lowest few of those, and each charge's shape at the next. r²SCAN+rVV10 also tried HSE06's lowest. rev-vdW-DF2 relaxed only r²SCAN+rVV10's lowest, or failing that HSE06's. Each of these three functionals has its own lattice, which is held. Forces were brought under 0.025 eV/Å. The charges from −2 to +2 were tried. The screened hybrid is a single point on HSE06's structure. It is r²SCAN with a share of exact exchange that follows the sheet's calculated screening, from 13% at short range to 100% at long range. Spin–orbit coupling is only in the values that name it, which are single points with any moment along the normal. Each listed charge's lowest state in the main cell was tested by our DFT code's search for lower electronic states. A charged cell is corrected to a lone defect by our own form of the dielectric-slab correction (after Komsa and others, Phys. Rev. X 4, 031044), with r²SCAN+rVV10's static polarisabilities and the far atoms' potentials.", "lab_check_and_known_error": "This kind missed its lab check for levels, sites and ionisation energies, and passed it for the type of doping. The levels were measured by tunnelling in Mo and W dichalcogenides on substrates, while these sheets are free, and are themselves uncertain by 0.1 to 0.35 eV. With spin–orbit shifts added, HSE06's one-electron levels missed 21 measured depths by 0.30 eV on average (14% of the gap, against a mark of 10%), mostly by being shallower, and ordered 87% of clearly different pairs rightly. Its charge transition levels missed 12 by 0.29 eV (15%), the screened hybrid's by 0.27 (14%), and both ordered only 55% rightly. HSE06 had the measured type of doping in 24 of 26 cases, and the site, shape or spin in 10 of 14, some of them measured on thicker crystals, and two hosts' ionisation energies missed by 3% on average. Before doubtful measurements were set aside those were 25 of 29, 10 of 15 and, for three hosts, 6%. No formation energy was checked against a measurement. In r²SCAN+rVV10, and mostly in Mo and W dichalcogenides, a cell about twice as large moved formation energies and levels by 0.02 eV on average (under 1% of the mean energy or gap), though a shallow carrier's can move by 0.2. In that functional VASP repeated 49 formation energies to 0.02 eV on average (0.7% of their mean size), and 99 levels to under 0.01 eV (0.3% of the gap). In 59 cases from across this kind, a search with three times the starts found an HSE06 state that was over 0.1 eV lower (4% of a typical gap) at 10 of 195 charges, by up to 0.85 eV, though at none in a Mo or W dichalcogenide.", "definitions": "A defect counts as named while its guests stay near their sites and no other atom leaves its own by most of a bond. Other defects of the same atoms, such as swaps, weren't searched in full. Charge transition levels are thermodynamic, between the lowest shapes and spins found at each charge, and include the weakly screened energy of charging a sheet in vacuum. Of the band gaps, only the screened hybrid's and G₀W₀'s have that energy too, so a level just beyond another method's edge (a negative depth) can be inside a free sheet's gap. The screened hybrid's depths can be a few tenths of an eV too large, as its gap is mostly wider than G₀W₀'s and lacks spin–orbit coupling. A substrate or a dielectric would narrow the gap, and make donors and acceptors shallower. A carrier spreads over the cell if its mean weight on the outer half of the atoms is over 60% of that on all. A charge that is only such a carrier isn't counted, and a method that doesn't hold a charge has no value for its levels. A defect that is positive at mid-gap acts as a donor, and one that is negative as an acceptor, while a neutral one may still be a deep trap. There two charges are given where a level lies within 0.1 eV, and a neutral defect's spread carrier counts as given up. The screening length is 2π times the in-plane polarisability. One-electron levels are Kohn–Sham eigenvalues above that method's valence band, aligned by the far atoms with no charge correction. They're among the ten bands on either side of the last filled one, less those that spread over the cell. Without spin or spin–orbit coupling each holds two electrons. HSE06's solid reservoirs have r²SCAN+rVV10's cells, which are scaled to its own minimum unless they hold layers, chains or molecules. In a limit that is rich in one of the host's elements, the monolayer sets the other's, and no further compound is considered. A method in which the monolayer is unstable against its elements has no such limits. Heights count from the bent sheet, and nearest atoms are in Å from the defect's middle, with z along the normal. Moments are Hirshfeld's. A small v is a vacancy.", "notes": ["At the charge -1, r²SCAN+rVV10 didn't hold a further electron at the defect.", "At the charge -2, r²SCAN+rVV10 didn't hold a further electron at the defect."], "host_values": {"lattice_constants_Å": {"HSE06": [3.66], "r²SCAN+rVV10": [3.655], "rev-vdW-DF2": [3.683]}, "bonds_in_HSE06_Å": {"Sn–S": [2.56]}, "band_gap_eV": {"HSE06": 2.52, "screened hybrid": 3.58, "r²SCAN+rVV10": 1.95, "rev-vdW-DF2": 1.48, "r²SCAN+rVV10 with spin–orbit coupling": 1.96, "G₀W₀ from r²SCAN, on HSE06's structure": 3.38}, "valence_band_from_the_vacuum_eV": {"HSE06": -7.44, "screened hybrid": -8.03, "r²SCAN+rVV10": -7.11, "rev-vdW-DF2": -6.95, "r²SCAN+rVV10 with spin–orbit coupling": -7.11}, "static_screening_length_in_r²SCAN+rVV10_Å": 46.2, "carriers_trapped_by_the_perfect_sheet": {"about": "In the same cells and methods, the sheet with no defect was searched for a pair of holes or of electrons that traps itself, from joined atoms and broken bonds, and in HSE06 for a single carrier, from a few distortions. A positive depth means that they are lower trapped than in the band, and a negative one that the state is metastable. No barrier to trapping was calculated, and none of this was checked against a measurement.", "states": [{"carriers": "two holes", "structure_in_HSE06": "Of the host's atoms, these have drawn together: S–S from 3.66 to 2.11 Å. Of the host's atoms, these have drawn apart: S–Sn from 2.56 to 3.73 Å and S–Sn from 2.56 to 3.74 Å. The sheet bends by 0.2 Å across the cell.", "transition": "(+2/0)", "above_the_valence_band_eV": {"HSE06": 0.08, "screened hybrid": 0.51, "r²SCAN+rVV10": -0.37}}]}, "formation_energy_eV_per_formula_unit": {"HSE06": -1.36, "r²SCAN+rVV10": -1.38, "rev-vdW-DF2": -1.11}}, "formation_energy_when_neutral_eV": {"from fcc Ca": {"HSE06": -1.87, "r²SCAN+rVV10": -2.02, "rev-vdW-DF2": -2.24}}, "energy_released_as_the_free_neutral_atom_joins_the_sheet_eV": {"HSE06": 3.67, "r²SCAN+rVV10": 4.23, "rev-vdW-DF2": 4.11}, "charge_with_the_Fermi_level_at_mid_gap": {"HSE06": "+2 or +1", "screened hybrid": "+2 or +1", "r²SCAN+rVV10": "+1", "rev-vdW-DF2": "+1 or 0"}, "charges_stable_within_the_gap": {"HSE06": [2, 1, 0], "screened hybrid": [2, 1, 0]}, "charge_transition_levels": [{"transition": "(+2/+1)", "from_the_vacuum_eV": {"HSE06": -6.2, "screened hybrid": -6.26, "r²SCAN+rVV10": -6.3, "rev-vdW-DF2": -6.54, "r²SCAN+rVV10 with spin–orbit coupling": -6.3}, "above_the_valence_band_eV": {"HSE06": 1.25, "screened hybrid": 1.76, "r²SCAN+rVV10": 0.81, "rev-vdW-DF2": 0.41, "r²SCAN+rVV10 with spin–orbit coupling": 0.81}, "below_the_conduction_band_eV": {"HSE06": 1.28, "screened hybrid": 1.82, "r²SCAN+rVV10": 1.14, "rev-vdW-DF2": 1.08, "r²SCAN+rVV10 with spin–orbit coupling": 1.14}}, {"transition": "(+1/0)", "from_the_vacuum_eV": {"HSE06": -5.99, "screened hybrid": -6.02, "r²SCAN+rVV10": -5.97, "rev-vdW-DF2": -6.15, "r²SCAN+rVV10 with spin–orbit coupling": -5.97}, "above_the_valence_band_eV": {"HSE06": 1.45, "screened hybrid": 2.0, "r²SCAN+rVV10": 1.15, "rev-vdW-DF2": 0.79, "r²SCAN+rVV10 with spin–orbit coupling": 1.14}, "below_the_conduction_band_eV": {"HSE06": 1.07, "screened hybrid": 1.58, "r²SCAN+rVV10": 0.81, "rev-vdW-DF2": 0.69, "r²SCAN+rVV10 with spin–orbit coupling": 0.82}}], "agreement_of_the_methods": "HSE06, r²SCAN+rVV10 and rev-vdW-DF2 agree on the sign of the formation energy from the elements, and span 0.37 eV, or 17% of the largest. HSE06, screened hybrid, r²SCAN+rVV10 and rev-vdW-DF2 agree on its charge at mid-gap, though a level lies close to there. From the vacuum, the 4 functionals' (+2/+1) levels span 0.34 eV, or 13% of HSE06's gap. From the vacuum, the 4 functionals' (+1/0) levels span 0.18 eV, or 7% of HSE06's gap.", "states": [{"charge": 2, "method": "HSE06", "net_spin_μB": 0, "structure": "One Ca lies 1.74 Å beyond the sheet's outer plane of atoms, in line with a site of S on the sheet's far side along the normal, with 3 S at 2.69 Å.", "Bader_charges_e": ["Ca +1.61"], "one_electron_levels_in_the_gap_eV": {"HSE06": [], "r²SCAN+rVV10 with spin–orbit coupling": []}, "charge_correction_eV": 2.94, "nearest_atoms": ["Ca 0.00 0.00 3.23", "S 1.82 1.05 1.55", "S 0.00 -2.10 1.55", "S -1.82 1.05 1.55", "Sn 0.00 2.15 0.04", "Sn 1.86 -1.07 0.03", "Sn -1.86 -1.07 0.04"], "next_states_found": [{"higher_by_eV": {"HSE06": 0.02}, "net_spin_μB": 0, "structure": "One Ca lies 1.75 Å beyond the sheet's outer plane of atoms, in line with a site of Sn along the normal, with 3 S at 2.69 Å and 1 Sn at 3.37 Å."}]}, {"charge": 1, "method": "HSE06", "net_spin_μB": 1, "structure": "One Ca lies 1.51 Å beyond the sheet's outer plane of atoms, in line with a site of Sn along the normal, with 3 S at 2.66 Å and 1 Sn at 3.29 Å.", "largest_moments_μB": ["Sn 0.24", "S 0.09", "S 0.09", "S 0.09", "S 0.09", "S 0.09", "S 0.09"], "Bader_charges_e": ["Ca +1.57"], "one_electron_levels_in_the_gap_eV": {"HSE06": ["1.62: up, filled, 66% on S, 32% on Sn", "2.26: down, empty, 64% on S, 35% on Sn"], "r²SCAN+rVV10 with spin–orbit coupling": ["1.51: filled", "1.73: empty"]}, "charge_correction_eV": 0.83, "nearest_atoms": ["Ca 0.00 0.00 2.93", "S -1.95 -1.12 1.50", "S 1.94 -1.12 1.50", "S 0.00 2.24 1.50", "Sn 0.00 0.00 -0.36"], "next_states_found": [{"higher_by_eV": {"HSE06": 0.2}, "net_spin_μB": 1, "structure": "One Ca lies 1.71 Å beyond the sheet's outer plane of atoms, in line with a site of S on the sheet's far side along the normal, with 3 S at 2.67 Å."}, {"higher_by_eV": {"HSE06": 0.2}, "net_spin_μB": 1, "structure": "One Ca lies 1.70 Å beyond the sheet's outer plane of atoms, in line with a site of Sn along the normal, with 3 S at 2.65 (×2) and 2.67 Å and 1 Sn at 3.34 Å."}]}, {"charge": 0, "method": "HSE06", "net_spin_μB": 0, "structure": "One Ca lies 1.17 Å beyond the sheet's outer plane of atoms, in line with a site of Sn along the normal, with 3 S at 2.69 Å and 1 Sn at 2.99 Å. Of the host's atoms, these have drawn apart: S–Sn from 2.56 to 3.21 Å (×3).", "Bader_charges_e": ["Ca +1.51"], "one_electron_levels_in_the_gap_eV": {"HSE06": ["1.25: filled, 63% on S, 32% on Sn, 5% on Ca"], "r²SCAN+rVV10 with spin–orbit coupling": ["1.16 (×2): filled"]}, "nearest_atoms": ["Ca 0.00 0.00 2.68", "S -2.17 -1.25 1.70", "S 2.17 -1.25 1.70", "S 0.00 2.50 1.70", "Sn 0.00 0.00 -0.32"]}], "lowest_neutral_shapes_of_the_search": [{"method": "r²SCAN+rVV10, roughly, in the small cell", "above_the_lowest_eV": 0.0, "net_spin_μB": 0, "structure": "One Ca lies 1.16 Å beyond the sheet's outer plane of atoms, in line with a site of Sn along the normal, with 3 S at 2.67 Å and 1 Sn at 2.97 Å. Of the host's atoms, these have drawn apart: S–Sn from 2.57 to 3.19 Å and S–Sn from 2.57 to 3.22 Å (×2)."}, {"method": "r²SCAN+rVV10, roughly, in the small cell", "above_the_lowest_eV": 0.56, "net_spin_μB": 0, "structure": "One Ca lies 1.22 Å beyond the sheet's outer plane of atoms, with 3 S at 2.59 (×2) and 2.86 Å and 3 Sn at 3.07 and 3.71 (×2) Å. Of the host's atoms, these have drawn apart: S–Sn from 2.57 to 3.17 Å and S–Sn from 2.57 to 3.18 Å."}, {"method": "r²SCAN+rVV10, roughly, in the small cell", "above_the_lowest_eV": 0.72, "net_spin_μB": 0, "structure": "One Ca lies 1.54 Å beyond the sheet's outer plane of atoms, in line with a site of S on the sheet's far side along the normal, with 3 S at 2.60 (×2) and 2.67 Å and 3 Sn at 3.71 (×2) and 3.78 Å."}, {"method": "r²SCAN+rVV10, roughly, in the small cell", "above_the_lowest_eV": 0.82, "net_spin_μB": 0, "structure": "One Ca lies 1.64 Å beyond the sheet's outer plane of atoms, in line with a site of S on the sheet's far side along the normal, with 3 S at 2.62 Å and 1 Sn at 3.70 Å."}], "run_times": ["r²SCAN+rVV10 single point in our DFT code (36 atoms): 12 s on 4 vCPUs (AMD EPYC).", "r²SCAN+rVV10 rough relaxations of the search, up to eight in turn, in our DFT code, 13 runs (37 atoms): 90 to 1,639 s each on 4 vCPUs (AMD EPYC, AMD EPYC 9755).", "relaxations with a learned potential, and not DFT (37 atoms): 14 s on one shared H100.", "r²SCAN+rVV10 single point in our DFT code, 5 runs (108 to 109 atoms): 27 to 113 s each on 16 vCPUs (AMD EPYC, AMD EPYC 9755).", "r²SCAN+rVV10 relaxation in our DFT code, 11 runs (109 atoms): 47 to 314 s each on 16 vCPUs (AMD EPYC, AMD EPYC 9755, Intel Xeon 6975P-C).", "HSE06 single point in our DFT code (108 atoms): 14 s on one H100.", "HSE06 relaxation in our DFT code, 7 runs (109 atoms): 13 to 27 s each on one H100.", "HSE06 relaxation in our DFT code, 2 runs (109 atoms): 14 to 31 s each on one H200.", "HSE06 search for a lower electronic state in our DFT code, 4 runs (109 atoms): 27 to 31 s each on one H100.", "r²SCAN+rVV10 search for a lower electronic state in our DFT code, 4 runs (109 atoms): 178 to 306 s each on 16 vCPUs (AMD EPYC 9755, Intel Xeon 6975P-C).", "screened hybrid single point in our DFT code (108 atoms): 26 s on one H200.", "screened hybrid single point with a search for a lower electronic state in our DFT code, 3 runs (109 atoms): 31 to 71 s each on one H100.", "rev-vdW-DF2 single point in our DFT code (108 atoms): 23 s on 16 vCPUs (AMD EPYC).", "rev-vdW-DF2 relaxation with a search for a lower electronic state in our DFT code, 3 runs (109 atoms): 133 to 296 s each on 16 vCPUs (AMD EPYC 9755).", "r²SCAN+rVV10 spin–orbit single point in our DFT code (108 atoms): 13 s on one H200.", "r²SCAN+rVV10 spin–orbit single point with a search for a lower electronic state in our DFT code, 3 runs (109 atoms): 12 to 24 s each on one H100."]}